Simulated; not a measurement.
{"formula": "LiZnInF6", "space_group": "P4_2nm", "property": "Bader charges", "method": {"name": "r²SCAN, with Bader's analysis of the density", "program": "our DFT code", "known_error": "In our tests on over 100 crystals, our DFT code's and VASP's mean charges of an element differed by 0.01 e in the median, and by about 0.3 e at most, in perchlorates, where our DFT code's match a calculation with all the electrons."}, "notes": ["A Bader charge is not an oxidation state: in a salt it's usually smaller, and in an alloy it also counts how the atoms share the space.", "Our own script averages the atoms' charges, and gives any maximum of the density on a bond between two like atoms of a non-metal or metalloid to those atoms.", "The remaining notes are on the crystal's structure and ground state.", "The gap of a halide in r²SCAN is typically 25 to 35% too narrow, by our tests."], "values": {"mean_charges_e": {"Li": 0.93, "Zn": 1.53, "In": 2.2, "F": -0.78}, "mean_basin_volumes_Å3": {"Li": 3.0, "Zn": 8.6, "In": 11.2, "F": 14.1}}, "structure": {"cell": {"a": 4.764, "c": 9.446}, "sites": [["Li", "2a", 0, 0, 0], ["Zn", "2a", 0, 0, 0.331], ["In", "2a", 0, 0, 0.6652], ["F", "4c", 0.1918, 0.1918, 0.1654], ["F", "4c", 0.1983, 0.1983, 0.4952], ["F", "4c", 0.2005, 0.2005, 0.8329]], "relaxed_in": "r²SCAN", "starting_structure": "a calculated one from the Alexandria database"}, "ground_state": {"method": "r²SCAN", "program": "our DFT code", "energy_above_hull_meV_per_atom": 6, "magnetic_order": "none"}, "run_times": {"this_property": ["Our DFT code, r²SCAN single point with Bader charges (18 atoms, 192 k-points): 27 s on 4 vCPUs (Intel Xeon)."]}}